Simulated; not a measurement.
{"property": "binding energies and charge levels of a defect pair", "host": "wurtzite GaN", "formula": "GaN", "space_group": "P6_3mc", "defect": "Al on a site of Ga next to an interstitial H", "symbol": "Al_Ga–H_i", "method": "The defects' values and the gaps are calculated by DFT, and not measured. The main ones are the hybrid HSE06's, with r²SCAN's beside them where those were obtained. The program is the DFT code, a plane-wave PAW code, at 420 eV, with one mean-value k-point in each supercell. In every functional the cell is held at r²SCAN's lattice, and the host's sites and the distances between them are r²SCAN's. At each charge r²SCAN relaxed many starts in the small cell (sites, bonds made or broken, spins and random moves), and the best of those in the main cell. HSE06 then relaxed the best few at the charges that might be stable, with further starts where a carrier might settle on one atom. Charged cells have Kumagai and Oba's correction (Phys. Rev. B 89, 195205), by our own code, with the static permittivity. Band edges are the perfect crystal's in the same functional, a hybrid's from a coarse mesh plus r²SCAN's change to a fine one, and they aren't shifted to the measured gap. As a check of the size, r²SCAN's lowest structures were relaxed again in the large cell. There is no spin–orbit coupling, dispersion term or vibrational energy. Each run's spin is collinear and fixed. Open shells with no net spin were tried only on dangling bonds in a covalent crystal, or where some moments had turned over by themselves. Holes on separate anions were mostly tried only with parallel spins, so their net spin is undecided.", "known_error": "Against 60 measured levels of pairs, most of them in Si and none a deep one in an oxide, this method's HSE06 missed by 0.09 eV on average and by at most 0.42, so close levels or spins may be in the wrong order, and 14 of the 60 came out metastable or at or beyond a band's edge. Against 18 measured binding energies HSE06 missed by 0.21 eV on average and by at most 0.74, nearly always binding too strongly. Other functionals' values weren't checked against measurements. Levels in wide-gap oxides and nitrides are probably less sure, since they move with the share of exact exchange. The large cell moved about 95% of r²SCAN's levels and bindings by 0.09 eV or less, though it tends to move a layered host's further. Searching 61 defects again, with three times the random moves, found a lower state in HSE06 for 5 of them, by 0.2 to 0.5 eV, and at 7 of 183 stable charges.", "definitions": "The two parts are nearest neighbours of their kinds of site, and an interstitial lies beside its partner or on an atom beside it. A binding energy is the separate parts' energy less the pair's, so it's positive where they attract. At a fixed charge the parts share it in the cheapest way that their counted states allow, which may leave a hole (h⁺) or an electron (e⁻) to the crystal. At a given Fermi level each has its own stable charge, and electrons come and go at that level. A neutral defect is the lowest of its neutral state and its charged ones with their carriers given to the crystal, at the band's edge or self-trapped. Each charge has the lowest sites, shape and spin that were found for it, so a level may join states on unlike sites. Levels are thermodynamic. Stable charges, structures and unlabelled values are HSE06's. A level at or just beyond an edge is of a localised state, and may lie inside the real gap, above all where HSE06's is too narrow. Another functional's values are for the same charges, from its own valence band, and may lie outside its own gap. They're left out where no such state was obtained in it, or its lowest isn't counted. A state isn't counted if a carrier has over 30% of its weight spread on the far half of the atoms, so shallow, hydrogen-like levels are missing, and such a donor or acceptor shows as charged across the gap. Nor is one in which the host breaks down at an extreme charge, by joining its anions with more holes than the parts bring or by further atoms leaving their sites, though most that have a milder charge's shape do count, as do most pairs with v_O at +2. Such states weren't searched in full. A state's energy is its cell's less the perfect cell's, with its electrons exchanged at the valence band's top and no reservoir for its atoms. Its nearest atoms are in Å from its middle. An atom's moment is the spin in its share of the cell, which can be a neighbour's dangling bond's. A small v is a vacancy.", "notes_with_values_in_HSE06_unless_they_name_another_method": [], "band_gap_eV": {"HSE06": 3.2, "r2SCAN": 2.35}, "binding_energies": {"at_fixed_charge": [{"reaction": "Al_Ga(0) + H_i(+1) → Al_Ga–H_i(+1)", "binding_eV": {"HSE06": 0.02, "r2SCAN": 0.02, "r2SCAN_in_the_large_cell": 0.02}}, {"reaction": "Al_Ga(0) + H_i(-1) → Al_Ga–H_i(-1)", "binding_eV": {"HSE06": 0.15, "r2SCAN": 0.14, "r2SCAN_in_the_large_cell": 0.14}}], "by_fermi_level_in_HSE06": [{"fermi_level": "the valence band's top", "reaction": "Al_Ga(0) + H_i(+1) → Al_Ga–H_i(+1)", "binding_eV": {"HSE06": 0.02}}, {"fermi_level": "mid-gap", "reaction": "Al_Ga(0) + H_i(+1) → Al_Ga–H_i(+1)", "binding_eV": {"HSE06": 0.02}}, {"fermi_level": "the conduction band's bottom", "reaction": "Al_Ga(0) + H_i(-1) → Al_Ga–H_i(-1)", "binding_eV": {"HSE06": 0.15}}], "between_neutral_defects_in_HSE06": {"binding_eV": {"HSE06": 0.02}, "with_their_carriers_in_the_crystal": ["Al_Ga–H_i(+1)", "H_i(+1)"]}}, "stable_charges_in_HSE06": [1, -1], "charge_transition_levels": [{"transition": "(+1/-1)", "above_valence_band_eV": {"HSE06": 2.77, "r2SCAN": 2.16, "r2SCAN_in_the_large_cell": 2.16}, "below_conduction_band_in_HSE06_eV": 0.43}], "levels_of_metastable_charges_between": [{"transition": "(0/-1)", "above_valence_band_eV": {"HSE06": 1.9, "r2SCAN": 1.38}, "below_conduction_band_in_HSE06_eV": 1.3}], "parts_alone": {"Al_Ga": {"stable_charges_in_HSE06": [0], "charge_transition_levels": []}, "H_i": {"stable_charges_in_HSE06": [1, -1], "charge_transition_levels": [{"transition": "(+1/-1)", "above_valence_band_eV": {"HSE06": 2.83, "r2SCAN": 2.22, "r2SCAN_in_the_large_cell": 2.22}, "below_conduction_band_in_HSE06_eV": 0.37}], "levels_of_metastable_charges_between": [{"transition": "(0/-1)", "above_valence_band_eV": {"HSE06": 2.01, "r2SCAN": 1.48}, "below_conduction_band_in_HSE06_eV": 1.18}]}}, "states": [{"method": "HSE06", "charge": 1, "stable_for_fermi_levels_eV": [0.0, 2.77], "net_spin_μB": 0, "structure": "One H lies between the sites, with 1 N at 1.01 Å. One Al lies on a 4-fold site of Ga, with 4 N at 1.88 to 1.90 Å and 1 H at 2.32 Å. Those two atoms are 2.32 Å apart. Of the host's other atoms, these have drawn apart: Ga–N from 1.95 to 2.95 Å.", "energy_eV": {"HSE06": 3227.183}, "of_which_Kumagai_Oba_correction_eV": 0.123, "nearest_atoms": ["H 0.01 -0.91 -0.72", "Al -0.01 0.91 0.72", "N 0.00 -0.94 0.28", "N 0.00 0.86 2.60", "N 1.54 1.73 0.03", "N -1.55 1.73 0.03", "Ga -0.01 -1.01 -2.67", "Ga 1.63 -1.94 0.71", "Ga -1.64 -1.94 0.71", "N -0.01 0.87 -2.64", "N 1.62 -1.94 -2.64"], "next_state_found": {"method": "HSE06", "higher_by_eV": {"HSE06": 0.06}, "net_spin_μB": 0, "structure": "One H lies between the sites, with 1 N at 1.01 Å. One Al lies 0.91 Å from a 4-fold site of Ga, with 4 N at 1.84 to 2.14 Å, 1 H at 2.07 Å and 3 Ga at 2.64 to 2.65 Å. Those two atoms are 2.07 Å apart."}}, {"method": "HSE06", "charge": 0, "stable_for_fermi_levels_eV": null, "net_spin_μB": 1, "structure": "One Al lies on a 4-fold site of Ga, with 4 N at 1.90 to 1.93 Å and 1 H at 1.99 Å. One H lies between the sites, with 1 Al at 1.99 Å, 2 Ga at 2.05 to 2.06 Å and 6 N at 2.08 to 2.46 Å. Those two atoms are 1.99 Å apart. Its largest moments, in μB, are 0.56 on H.", "energy_eV": {"HSE06": 3230.815}, "of_which_Kumagai_Oba_correction_eV": 0}, {"method": "HSE06", "charge": -1, "stable_for_fermi_levels_eV": [2.77, 3.2], "net_spin_μB": 0, "structure": "One Al lies on a 4-fold site of Ga, with 1 H at 1.76 Å and 4 N at 1.92 to 1.99 Å. One H lies between the sites, with 1 Al at 1.76 Å and 2 Ga at 1.84 to 1.85 Å. Those two atoms are 1.76 Å apart.", "energy_eV": {"HSE06": 3232.713}, "of_which_Kumagai_Oba_correction_eV": 0.194, "nearest_atoms": ["Al -0.71 -0.41 -0.32", "H 0.71 0.41 0.32", "Ga 2.22 -0.44 -0.33", "Ga 0.73 2.14 -0.33", "N -0.93 1.35 -1.06", "N 0.71 -1.48 -1.06", "N -0.90 -0.52 1.61", "N -2.35 -1.35 -0.96", "N 2.37 -0.52 1.65", "N 0.74 2.31 1.65", "N 2.40 1.38 -1.06", "Ga 0.73 -1.40 2.23", "Ga -0.84 1.33 2.23", "Ga 2.32 1.34 2.23"], "next_state_found": {"method": "HSE06", "higher_by_eV": {"HSE06": 0.17}, "net_spin_μB": 0, "structure": "One H lies between the sites, with 3 Ga at 1.82 to 1.83 Å. One Al lies on a 4-fold site of Ga, with 4 N at 1.90 to 1.91 Å. Those two atoms are 2.66 Å apart."}}], "search": {"charges_tried": [-3, -2, -1, 0, 1, 2, 3], "r2SCAN_relaxations_in_the_small_cell": 346, "r2SCAN_relaxations_in_the_main_cell": 25, "HSE06_relaxations": 10}, "host_crystal": {"lattice": "relaxed in r²SCAN", "primitive_cell_Å": ["3.1830 0.0000 0.0000", "-1.5915 2.7566 0.0000", "0.0000 0.0000 5.1833"], "atoms_Å": ["Ga 0.0000 1.8377 0.0001", "Ga 1.5915 0.9189 2.5917", "N 0.0000 1.8377 1.9530", "N 1.5915 0.9189 4.5447"], "static_permittivity_in_r2SCAN_xx_yy_zz": [9.6, 9.6, 10.6], "supercells": {"small": {"atoms": 72, "nearest_image_Å": 9.9}, "main": {"atoms": 156, "nearest_image_Å": 12.6, "matrix": [[3, -1, 1], [-2, -3, 2], [1, -2, -2]], "k_point": [0.23, 0.27, 0.25]}, "large": {"atoms": 312, "nearest_image_Å": 16.4}}}, "run_times": ["search of many r²SCAN relaxations, four at a time, in the small cell, 10 runs (72 to 73 atoms): 448 to 1,285 s each on 16 vCPUs (AMD EPYC).", "r²SCAN relaxation, in the main cell, 26 runs: 49 to 150 s each on 8 vCPUs (AMD EPYC, Intel Xeon).", "HSE06 band edges, in the primitive cell (4 atoms): 11 s on 32 vCPUs (AMD EPYC).", "r²SCAN band edges, in the primitive cell, 2 runs (4 atoms): 6 to 9 s each on 32 vCPUs (AMD EPYC).", "HSE06 relaxation, in the main cell, 11 runs: 6 to 14 s each on one H100.", "r²SCAN relaxation, in the large cell: 58 s on 32 vCPUs (AMD EPYC).", "r²SCAN relaxation, in the large cell, 2 runs: 6 s each on one H100."]}